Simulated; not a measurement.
{"formula": "Hf4RhCu3", "space_group": "Pmmm", "property": "relaxed structure and formation energy", "method": {"name": "r²SCAN", "program": "dft", "known_error": "On alloys and other crystals with few anions or none in our tests, it missed measured formation enthalpies by 0.05 eV per atom and volumes by 1.5% on average. Its competing phases and elements may have used any of our builds. Put on one zero, their energies agreed within 0.13 meV per atom in nine of ten, but about one magnetic run in fifty ended in another state."}, "notes": ["A learned potential took the relaxation's first steps, and DFT finished it. No distortion of lower symmetry was looked for, except any that an order of spins or orbitals brings, so the crystal may be unstable against one.", "The values with spin–orbit coupling rest on a further run, with no atom moved and the spins started along c. All the others leave it out.", "The hull is built from a list of measured and predicted phases of these elements, in the same method. Most of those were relaxed by a learned potential and then loosely by DFT, which in a few left the potential's cell as it was.", "In our tests the cohesive energies of 22 transition metals missed by 0.4 eV per atom on average, and a compound carries its elements' errors in proportion.", "The states at the Fermi level are averaged over about 0.1 eV.", "A label such as Hf1 counts that element's sites, in the structure's order.", "The formation energy is relative to hcp Hf, fcc Rh and fcc Cu.", "Our list of phases has no other structure of this formula, so none was compared."], "caution": "Some of these results are doubtful; see the notes after them.", "structure": {"cell": {"a": 3.268, "b": 4.544, "c": 9.066}, "sites": [["Hf", "1a", 0, 0, 0], ["Hf", "1c", 0, 0, 0.5], ["Hf", "2r", 0, 0.5, 0.2503], ["Rh", "1f", 0.5, 0.5, 0], ["Cu", "1h", 0.5, 0.5, 0.5], ["Cu", "2s", 0.5, 0, 0.2541]], "relaxed_in": "r²SCAN", "before_relaxation": {"source": "a calculated one from the Alexandria database", "space_group": "Pmmm", "cell": {"a": 3.312, "b": 4.551, "c": 9.089}, "sites": [["Hf", "1a", 0, 0, 0], ["Hf", "1c", 0, 0, 0.5], ["Hf", "2r", 0, 0.5, 0.2486], ["Rh", "1f", 0.5, 0.5, 0], ["Cu", "1h", 0.5, 0.5, 0.5], ["Cu", "2s", 0.5, 0, 0.2564]]}}, "values": {"formation_energy_eV_per_atom": -0.304, "energy_above_hull_meV_per_atom": 65, "cohesive_energy_eV_per_atom": 5.63, "band_gap_eV": 0.0, "states_at_fermi_level_per_eV_per_atom": 0.84, "unenhanced_sommerfeld_coefficient_mJ_per_K2_per_mol_of_atoms": 1.98, "density_g_per_cm3": 12.43, "volume_Å3_per_atom": 16.83, "magnetic_order": "antiferromagnetic", "kind_of_order_is_decided_in_this_method": false, "net_moment_μB_per_formula_unit": 0.0, "formation_energy_with_spin_orbit_eV_per_atom": -0.308, "band_gap_with_spin_orbit_eV": 0.0, "states_at_fermi_level_with_spin_orbit_per_eV_per_atom": 0.84, "dimensions_of_bonding": 3, "is_polar": false, "nearest_neighbours_Å": {"Hf–Cu": 2.76, "Hf–Rh": 2.8}, "neighbours": {"Hf1": "4 Rh at 2.80 Å, 4 Cu at 2.82 Å and 6 Hf (4 at 3.21 and 2 at 3.27 Å)", "Hf2": "8 Cu (4 at 2.76 and 4 at 2.80 Å) and 6 Hf (4 at 3.21 and 2 at 3.27 Å)", "Hf3": "6 Cu (2 at 2.79 and 4 at 2.80 Å), 2 Rh at 2.80 Å and 6 Hf (4 at 3.21 and 2 at 3.27 Å)", "Rh": "8 Hf at 2.80 Å, 4 Cu at 3.24 Å and 2 Rh at 3.27 Å", "Cu1": "8 Hf (4 at 2.79 and 4 at 2.80 Å) and 6 Cu (4 at 3.18 and 2 at 3.27 Å)", "Cu2": "8 Hf (2 at 2.76, 4 at 2.80 and 2 at 2.82 Å), 4 Cu (2 at 3.18 and 2 at 3.27 Å) and 2 Rh at 3.24 Å"}, "lowest_mixture_of_other_formulas": [{"formula": "Hf7Cu10", "space_group": "Cmce", "share_of_atoms": 0.49, "formation_energy_eV_per_atom": -0.19, "structure_is_from": "the Materials Project"}, {"formula": "Hf2Cu", "space_group": "I4/mmm", "share_of_atoms": 0.26, "formation_energy_eV_per_atom": -0.153, "structure_is_from": "the Materials Project"}, {"formula": "HfRh", "space_group": "Cmcm", "share_of_atoms": 0.25, "formation_energy_eV_per_atom": -0.946, "structure_is_by_analogy": true}], "energy_above_that_mixture_meV_per_atom": 65}, "notes_on_the_results": {"notes": ["The magnetic order is undecided, since the lowest states are too close to rank with confidence. DFT often gives a metal weak moments that the real one lacks, so this one's may not be real."]}, "run_times": {"relaxation_and_ground_state": ["The learned potential PET-MAD, first guess at the structure, which DFT may not use (8 atoms): 17 s on 4 vCPUs (AMD EPYC).", "r²SCAN single point, 9 runs (8 atoms): from 15 s (224 k-points, spin-polarised, light settings) to 43 s (256 k-points, spin-polarised, light settings) on 4 vCPUs, summing to 4.3 min.", "r²SCAN single point, 11 runs (spin-polarised): from 10 s (16 atoms, 126 k-points, light settings) to 89 s (32 atoms, 64 k-points, light settings) on 16 vCPUs, summing to 6.0 min.", "r²SCAN relaxation, 2 runs (spin-polarised, 4 steps): 12 s (8 atoms, 288 k-points) and 2.0 min (16 atoms, 308 k-points) on 16 vCPUs.", "r²SCAN single point with band energies (16 atoms, 308 k-points, bands at 186 k-points, spin-polarised): 1.9 min on 16 vCPUs (Intel Xeon).", "r²SCAN single point with density of states (16 atoms, 70 k-points, 560-point k-mesh for the density of states, spin-polarised): 28 s on 16 vCPUs (AMD EPYC).", "r²SCAN+SOC single point with density of states (16 atoms, 70 k-points, 560-point k-mesh for the density of states): 2.4 min on 16 vCPUs (AMD EPYC).", "Together these used 3.7 vCPU-hours."]}}